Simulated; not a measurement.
{"formula": "DyYN2", "space_group": "P4/mmm", "property": "band gap", "method": {"name": "HSE06, without phonons or spin–orbit coupling", "program": "our DFT code", "known_error": "In our tests on six semiconductors with 4f electrons in the core, HSE06's gap was narrower than the measured one, mostly an edge of absorption, by 0.35 eV on average and by up to 0.6."}, "notes": ["Real 4f levels can lie within the gap, and absorb light below it.", "The remaining notes are on the crystal's structure and ground state.", "Dy is calculated as trivalent, with its 4f electrons held in the core, so their moment and levels are left out. Its PAW file is pslibrary's, regenerated with an added f projector that was set by agreement with VASP."], "values": {"band_gap_eV": 0.97, "gap_type": "direct", "valence_top_at": "Γ", "conduction_bottom_at": "Γ", "least_direct_gap_eV": 0.97}, "structure": {"cell": {"a": 3.459, "c": 4.892}, "sites": [["Dy", "1a", 0, 0, 0], ["Y", "1d", 0.5, 0.5, 0.5], ["N", "1b", 0, 0, 0.5], ["N", "1c", 0.5, 0.5, 0]], "relaxed_in": "r²SCAN", "starting_structure": "a calculated one from the Open Quantum Materials Database"}, "ground_state": {"method": "r²SCAN", "program": "our DFT code", "energy_above_hull_meV_per_atom": 1, "band_gap_eV": 0.47, "magnetic_order_without_4f_moments": "none"}, "run_times": {"this_property": ["Our DFT code, HSE06 single point (4 atoms, 256 k-points): 15 s on 16 vCPUs (Intel Xeon)."]}}